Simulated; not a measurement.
{"material": "amorphous SiO₂/largely crystalline HfO₂ with an oxide layer of 50% B and 50% Sc, at 10.9×10¹⁴ cations/cm²", "family": "thinner and thicker dipole layers between amorphous silica and largely crystalline hafnia", "design": {"dopant": "Sc", "codopant": "B", "share": 50, "cations": 12}, "added_cations_1e14_per_cm2": {"B": 5.44, "Sc": 5.44}, "method": "Learned potentials made this structure. NEP89 quenched the two films, and PET-MAD relaxed them, and then, with every mass set to 25 u, melted the middle of the stack at 5000 K, held it at 3200 K for 4.5 ps, cooled it to 1400 K in 9 ps and then to 100 K, and relaxed it. r²SCAN at 500 eV (PAW, Γ point, dipole correction) then relaxed it for up to 12 steps, towards 0.12 eV/Å. Atoms tagged 0 stayed where the potentials put them, and those tagged 2 moved as one body. The undoped stacks' and crystalline oxides' values were calculated beforehand in the DFT code, with the same PAW files. A threshold shift is the vacuum step of a blank, which is the same stack with a layer of HfO₂, less this stack's. The blank's layer has as many cations as this one. What HSE06 adds to the blank is taken from a blank with eight. No cell was tested for whether bonds still join the silica to the hafnia.", "check_against_measurements": "At this dose the method failed its check. With La, Al and Y, mean shifts from the blank were 0.37 V off, where predicting no shift gives 0.29, though the three came out in the measured order. From the stack with no layer, which wasn't the check's zero, they were 0.20 V off. The measured values were interpolated or scaled from other doses, and the other elements and quantities are unchecked at this one. No measured shift was compared for B. Measured with Sc alone, in other stacks: −0.05 V for a whole film of its oxide, with fixed charge taken out (Adachi et al., ECS Transactions 11(4), 157, 2007).", "limits": "There is no silicon channel, gate metal or fixed charge, and the layer was put at the interface by hand. The potentials have no explicit long-range electrostatics. PET-MAD's energies favour large dipoles more than r²SCAN's do, so it probably exaggerates differences between layers. The slab's free faces can set its gap. The melt's height is fixed by an assumed volume for each oxide, which the added thickness mostly repeats.", "note": "This is one small glass. Its step scatters from glass to glass by 0.6 to 1.2 V, depending on the layer, so only the mean of many is a prediction. A state's shares are as the DFT code divides it among the atoms, and another division would give other shares.", "zero_of_the_shifts": "The blank only adds HfO₂ to HfO₂, which should shift nothing, yet its vacuum step lies 0.41 ± 0.05 V from that of the stack with no layer, for an unknown cause. So the zero of these shifts is unsure by about that much, and those from the blank were mostly more negative than the measured ones. This layer's mean shift is negative from the blank and positive from the stack with no layer, so the calculation doesn't show which way it moves a threshold.", "threshold_shift_of_all_cells_V": {"mean": -0.246, "standard_error": 0.081, "cells": 127, "mean_from_the_stack_with_no_layer": 0.161}, "r2SCAN": {"vacuum_step_hafnia_less_silica_eV": -3.174, "slab_gap_eV": 2.696, "highest_filled_state_shares": {"O": 0.92, "Si": 0.0, "Hf": 0.0, "Sc": 0.05, "B": 0.03}, "lowest_empty_state_shares": {"O": 0.4, "Si": 0.0, "Hf": 0.6, "Sc": 0.0, "B": 0.0}, "threshold_shift_V": 1.381, "largest_force_left_eV_per_angstrom": 0.065, "dopants": {"B": {"effective_coordination_number": 3.08, "oxygen_bond_angstrom": 1.383, "share_of_its_oxygens_on_Si": 0.28, "share_of_its_oxygens_on_Hf": 0.44}, "Sc": {"effective_coordination_number": 4.71, "oxygen_bond_angstrom": 2.042, "share_of_its_oxygens_on_Si": 0.36, "share_of_its_oxygens_on_Hf": 0.4}}, "Si_O_Si_bridges": 40, "oxygens_on_one_Si": 16, "O_O_bonds": 0}, "structure_from_the_learned_potentials": {"cell_angstrom": [10.5, 10.5, 30.0], "elements": "O O O O O O Si Si Si O O O Si O Si Si Si Si O O O O O Si O O O Si O O Si O O O Si O O O Si O O Si O O O O O Si Si O Si O O O O O Si O O Si O Si O Si Si Si O O Si O O O O Hf Hf O Hf Hf O O Hf O O O Hf O O O O O O O Hf O Hf O O O O O Hf Hf O O O Hf Hf Hf O Hf O Hf O O O Hf O Hf O O O O O Hf O O O O O Hf O O Hf O Hf O O O Hf O O Hf Hf O O O O O Sc O Sc O B O Sc O O Sc O B B O O O Sc B O O B O O B O Sc", "tags": "110011000000110100011000011101011011011011000001000010111000010101010111122221121222212121222121212221222112111121121212212111122212111111112212111111111111111111111111111111", "positions_angstrom": [[9.934, 6.554, 12.769], [3.006, 5.56, 10.779], [2.245, 6.961, 6.094], [9.739, 0.756, 5.307], [0.073, 1.448, 10.891], [7.289, 10.127, 10.037], [4.377, 3.445, 6.875], [8.325, 4.834, 6.655], [2.793, 5.748, 7.022], [3.972, 4.904, 6.243], [1.731, 2.239, 8.945], [9.006, 8.667, 5.635], [6.965, 10.111, 16.511], [7.46, 0.088, 15.072], [6.05, 4.673, 8.883], [7.507, 9.429, 11.486], [5.438, 9.182, 6.711], [8.047, 7.608, 6.432], [8.058, 1.578, 7.078], [2.214, 0.485, 11.026], [3.91, 7.907, 10.693], [2.16, 9.079, 7.844], [0.265, 2.458, 6.884], [9.608, 6.411, 8.666], [4.755, 3.789, 8.435], [6.821, 3.816, 10.032], [3.603, 3.043, 15.551], [0.669, 10.405, 11.235], [3.973, 8.956, 6.036], [4.823, 3.961, 11.727], [6.451, 1.424, 6.955], [7.261, 3.615, 12.741], [2.773, 4.787, 13.249], [10.213, 9.863, 7.514], [8.842, 6.676, 11.605], [2.25, 3.145, 11.335], [1.187, 9.284, 5.436], [5.488, 6.024, 9.591], [0.342, 1.457, 16.488], [9.506, 5.06, 7.768], [9.409, 6.027, 10.21], [3.27, 4.297, 11.802], [5.422, 9.258, 8.354], [1.712, 4.614, 7.494], [3.032, 2.526, 6.761], [6.487, 8.022, 6.305], [5.645, 2.652, 6.243], [3.952, 6.536, 9.842], [9.346, 2.083, 6.217], [3.34, 6.514, 8.334], [2.411, 8.58, 6.308], [6.914, 4.845, 7.502], [6.107, 8.738, 11.943], [8.411, 7.38, 8.041], [0.452, 9.388, 9.984], [8.538, 8.212, 11.284], [1.613, 1.927, 10.52], [0.404, 7.352, 8.437], [8.251, 6.157, 5.718], [1.647, 2.975, 7.516], [6.047, 0.08, 6.152], [4.572, 9.131, 11.561], [5.942, 1.275, 8.488], [6.254, 3.251, 11.452], [10.173, 9.781, 5.893], [5.834, 10.438, 9.399], [8.738, 3.546, 5.734], [4.685, 10.375, 10.524], [0.667, 8.96, 8.458], [6.172, 1.694, 11.72], [2.276, 7.879, 13.466], [5.579, 4.138, 16.284], [5.434, 7.064, 20.52], [2.074, 4.445, 23.161], [9.071, 4.439, 23.167], [0.322, 0.304, 22.869], [0.327, 7.029, 24.262], [7.159, 8.32, 20.604], [3.539, 1.442, 19.424], [7.325, 5.554, 22.882], [4.264, 7.853, 16.861], [7.325, 0.305, 22.876], [5.576, 5.885, 24.693], [0.306, 3.026, 22.678], [3.823, 1.776, 24.262], [7.733, 6.773, 19.563], [2.072, 0.636, 24.679], [5.669, 4.279, 21.066], [5.571, 3.073, 24.646], [2.125, 9.434, 20.903], [2.082, 8.329, 24.625], [3.841, 8.278, 22.674], [0.318, 1.777, 24.261], [1.62, 5.05, 17.313], [3.832, 7.031, 24.261], [0.836, 3.026, 16.465], [9.078, 8.326, 24.639], [0.849, 5.669, 14.764], [2.078, 5.889, 24.685], [2.066, 3.076, 24.628], [5.577, 9.691, 23.157], [9.052, 5.558, 18.57], [9.074, 0.631, 24.687], [3.827, 0.305, 22.867], [5.582, 8.327, 24.637], [9.266, 0.088, 19.067], [2.086, 5.479, 19.226], [5.577, 4.44, 23.17], [6.295, 0.742, 17.477], [7.416, 3.103, 20.567], [0.743, 1.152, 19.917], [3.734, 8.092, 20.434], [5.569, 0.63, 24.685], [3.486, 8.717, 15.3], [2.029, 3.91, 20.884], [7.321, 1.777, 24.269], [7.444, 4.253, 18.937], [9.073, 9.69, 23.16], [1.612, 0.609, 17.109], [9.08, 5.883, 24.691], [3.831, 3.026, 22.681], [3.916, 9.434, 18.675], [3.829, 5.553, 22.877], [0.488, 8.1, 20.576], [5.801, 1.878, 20.367], [2.187, 6.832, 20.878], [0.204, 3.94, 18.814], [9.065, 3.074, 24.645], [7.319, 3.024, 22.684], [2.075, 9.695, 23.154], [5.379, 9.536, 20.98], [0.324, 5.552, 22.876], [5.432, 0.304, 19.199], [3.94, 4.517, 19.185], [2.082, 0.082, 18.897], [9.108, 4.237, 21.063], [8.832, 1.703, 20.315], [5.723, 2.296, 14.805], [4.008, 3.07, 20.527], [9.159, 9.108, 20.972], [0.321, 8.276, 22.676], [7.33, 7.031, 24.268], [0.145, 2.907, 20.541], [7.331, 8.275, 22.679], [9.729, 4.757, 16.835], [3.977, 5.952, 15.894], [3.929, 9.458, 13.017], [5.659, 6.241, 17.409], [2.423, 4.555, 15.384], [8.908, 7.059, 17.151], [1.393, 6.314, 12.982], [9.647, 1.314, 17.606], [0.455, 4.141, 17.272], [9.291, 8.296, 15.264], [9.47, 10.005, 14.082], [7.54, 5.844, 12.105], [8.067, 10.437, 12.618], [9.499, 6.115, 15.176], [0.256, 9.779, 12.617], [8.882, 8.283, 16.568], [7.612, 4.914, 13.129], [5.955, 8.841, 16.637], [3.209, 7.089, 18.583], [7.312, 9.943, 19.443], [5.863, 5.55, 19.299], [3.218, 8.697, 13.938], [8.003, 5.178, 14.368], [0.366, 9.27, 18.914], [4.944, 3.108, 15.521], [0.121, 6.446, 19.504], [10.364, 0.931, 15.07], [5.085, 5.361, 16.494], [8.412, 9.445, 17.209], [6.901, 1.487, 13.568]]}, "structure_after_r2SCAN": {"cell_angstrom": [10.5, 10.5, 30.0], "elements": "O O O O O O Si Si Si O O O Si O Si Si Si Si O O O O O Si O O O Si O O Si O O O Si O O O Si O O Si O O O O O Si Si O Si O O O O O Si O O Si O Si O Si Si Si O O Si O O O O Hf Hf O Hf Hf O O Hf O O O Hf O O O O O O O Hf O Hf O O O O O Hf Hf O O O Hf Hf Hf O Hf O Hf O O O Hf O Hf O O O O O Hf O O O O O Hf O O Hf O Hf O O O Hf O O Hf Hf O O O O O Sc O Sc O B O Sc O O Sc O B B O O O Sc B O O B O O B O Sc", "tags": "110011000000110100011000011101011011011011000001000010111000010101010111122221121222212121222121212221222112111121121212212111122212111111112212111111111111111111111111111111", "positions_angstrom": [[10.082, 6.522, 12.735], [3.078, 5.566, 10.791], [2.245, 6.961, 6.094], [9.739, 0.756, 5.307], [0.21, 1.443, 11.006], [7.366, 10.084, 9.959], [4.377, 3.445, 6.875], [8.325, 4.834, 6.655], [2.793, 5.748, 7.022], [3.972, 4.904, 6.243], [1.731, 2.239, 8.945], [9.006, 8.667, 5.635], [7.247, 10.14, 16.369], [7.741, 0.124, 14.942], [6.05, 4.673, 8.883], [7.626, 9.423, 11.413], [5.438, 9.182, 6.711], [8.047, 7.608, 6.432], [8.058, 1.578, 7.078], [2.333, 0.431, 10.907], [3.996, 7.922, 10.682], [2.16, 9.079, 7.844], [0.265, 2.458, 6.884], [9.608, 6.411, 8.666], [4.755, 3.789, 8.435], [6.92, 3.828, 9.968], [3.865, 3.062, 15.594], [0.801, 10.379, 11.213], [3.973, 8.956, 6.036], [4.976, 3.957, 11.666], [6.451, 1.424, 6.955], [7.417, 3.607, 12.664], [2.959, 4.735, 13.2], [10.213, 9.863, 7.514], [8.951, 6.665, 11.6], [2.436, 3.083, 11.304], [1.187, 9.284, 5.436], [5.517, 6.026, 9.596], [0.618, 1.51, 16.302], [9.506, 5.06, 7.768], [9.469, 5.994, 10.209], [3.423, 4.262, 11.742], [5.422, 9.258, 8.354], [1.712, 4.614, 7.494], [3.032, 2.526, 6.761], [6.487, 8.022, 6.305], [5.645, 2.652, 6.243], [3.992, 6.557, 9.82], [9.346, 2.083, 6.217], [3.34, 6.514, 8.334], [2.411, 8.58, 6.308], [6.914, 4.845, 7.502], [6.229, 8.762, 11.932], [8.411, 7.38, 8.041], [0.449, 9.403, 9.974], [8.653, 8.196, 11.27], [1.722, 1.898, 10.507], [0.404, 7.352, 8.437], [8.251, 6.157, 5.718], [1.647, 2.975, 7.516], [6.047, 0.08, 6.152], [4.688, 9.136, 11.541], [5.942, 1.275, 8.488], [6.399, 3.244, 11.383], [10.173, 9.781, 5.893], [5.894, 10.428, 9.371], [8.738, 3.546, 5.734], [4.794, 10.394, 10.54], [0.667, 8.96, 8.458], [6.328, 1.687, 11.643], [2.519, 7.781, 13.39], [5.886, 4.153, 16.159], [5.735, 7.11, 20.328], [2.384, 4.465, 22.972], [9.381, 4.459, 22.978], [0.632, 0.324, 22.68], [0.637, 7.049, 24.073], [7.464, 8.351, 20.417], [3.827, 1.459, 19.272], [7.635, 5.574, 22.693], [4.54, 7.867, 16.712], [7.635, 0.325, 22.687], [5.886, 5.905, 24.504], [0.616, 3.045, 22.489], [4.133, 1.796, 24.073], [8.038, 6.787, 19.424], [2.382, 0.656, 24.49], [5.977, 4.315, 20.886], [5.881, 3.093, 24.457], [2.428, 9.468, 20.728], [2.392, 8.349, 24.436], [4.151, 8.298, 22.484], [0.628, 1.797, 24.072], [1.882, 5.104, 17.169], [4.142, 7.051, 24.072], [1.113, 3.077, 16.284], [9.388, 8.346, 24.45], [1.079, 5.658, 14.65], [2.388, 5.909, 24.496], [2.376, 3.095, 24.439], [5.887, 9.71, 22.968], [9.356, 5.57, 18.427], [9.384, 0.651, 24.498], [4.137, 0.325, 22.678], [5.892, 8.347, 24.448], [9.571, 0.121, 18.879], [2.386, 5.505, 19.064], [5.887, 4.46, 22.98], [6.623, 0.788, 17.342], [7.717, 3.125, 20.374], [1.035, 1.163, 19.735], [4.031, 8.128, 20.256], [5.879, 0.65, 24.496], [3.623, 8.725, 15.251], [2.334, 3.942, 20.712], [7.631, 1.797, 24.08], [7.734, 4.276, 18.762], [9.383, 9.71, 22.971], [1.896, 0.683, 16.935], [9.39, 5.903, 24.502], [4.141, 3.046, 22.491], [4.205, 9.46, 18.501], [4.139, 5.573, 22.688], [0.791, 8.134, 20.386], [6.096, 1.919, 20.172], [2.494, 6.867, 20.716], [0.501, 3.949, 18.651], [9.375, 3.094, 24.456], [7.629, 3.044, 22.495], [2.385, 9.714, 22.964], [5.677, 9.574, 20.807], [0.634, 5.571, 22.687], [5.723, 0.335, 19.027], [4.242, 4.539, 18.999], [2.382, 0.116, 18.692], [9.408, 4.267, 20.88], [9.134, 1.737, 20.133], [5.93, 2.244, 14.745], [4.312, 3.1, 20.331], [9.47, 9.139, 20.799], [0.631, 8.296, 22.487], [7.64, 7.05, 24.079], [0.443, 2.919, 20.351], [7.641, 8.295, 22.49], [9.991, 4.766, 16.698], [4.276, 5.96, 15.742], [4.046, 9.49, 12.99], [5.971, 6.28, 17.237], [2.688, 4.56, 15.263], [9.21, 7.087, 17.041], [1.575, 6.271, 12.854], [9.937, 1.354, 17.441], [0.732, 4.182, 17.099], [9.519, 8.295, 15.118], [9.663, 10.02, 13.963], [7.643, 5.869, 12.132], [8.261, 10.454, 12.488], [9.734, 6.112, 15.018], [0.493, 9.681, 12.59], [9.151, 8.29, 16.426], [7.766, 4.891, 13.104], [6.217, 8.893, 16.474], [3.507, 7.109, 18.428], [7.609, 9.981, 19.292], [6.166, 5.581, 19.114], [3.374, 8.676, 13.882], [8.205, 5.104, 14.335], [0.676, 9.293, 18.725], [5.201, 3.097, 15.469], [0.427, 6.464, 19.36], [10.61, 0.96, 14.909], [5.39, 5.382, 16.333], [8.69, 9.462, 17.065], [7.104, 1.503, 13.454]]}, "run_times": ["melt and quench of 2 cells with the learned potential PET-MAD, 64 runs (174 atoms): 3,039 to 5,379 s each on 4 vCPUs (AMD EPYC).", "r²SCAN relaxation, 127 runs (174 atoms): 98 to 826 s each on 16 vCPUs (AMD EPYC, Intel Xeon).", "HSE06 single point, 4 runs (174 atoms): 584 to 919 s each on 16 vCPUs (AMD EPYC, Intel Xeon)."]}